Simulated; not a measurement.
{"formula": "ZnNiCoF6", "space_group": "P-31c", "property": "orbital make-up of the electronic states", "method": {"name": "r²SCAN+U (U = 2.4 eV on Ni and 2.3 eV on Co), with Löwdin's projections of the states", "program": "our DFT code", "known_error": "In our tests on eleven compounds of Cr to Ni, VASP's U, which acts on other orbitals than our DFT code's, gave the d states 1 to 9 points more of the valence edge, in one made the lowest empty state another band's, and moved the d states' centre up by up to 0.4 eV and the anion's p down by up to 0.6 in the five where those were compared, while another choice of orbitals often changes a share by 10 to 60% of itself."}, "notes": ["Our DFT code projects the states on free atoms' orbitals, made orthogonal by Löwdin's method, and our own script averages over energy, so counts and shares are approximate.", "A shell's centre is the mean energy of the middle 80% of its filled states, over all its element's atoms, and its marks are the means around their 10% and 90% points. Its count includes its share of the bonds, so a formally empty shell has one too.", "What a shell has below the lowest energy that is counted, as in the 2s bands of N, O and F, is left out, so its count can be short.", "In our tests against measurement (in arXiv:1505.05245 and arXiv:2007.11150), r²SCAN put the d states of Zn and Cd 1.6 to 3.2 eV too high.", "Energies are from the valence-band top, and states are counted down to −12 eV, or −17 for Zn 3d. A shell may have gaps between its marks, so its centre is a mean and needn't be a level. Weight in a distant band can pull a mark far out, and the centre too.", "The U lowers the filled states of the shell that it acts on and raises the empty ones, so these figures depend on its size.", "The shares of the highest filled and the lowest empty state are means over any states that are degenerate with them. Those within 0.3 eV can differ, since a flatter band nearby can outweigh that state.", "The rest of the states lies in shells that aren't named, such as most elements' outer s, or in no orbital, as between the atoms. At the lowest empty state it is so large that the named shells are a poor description. Most metals' empty p shells aren't projected on, so their neighbours' counts and shares take in part of that weight.", "The remaining notes are on the crystal's structure and ground state.", "In our tests on five chlorides and bromides, the gap in r²SCAN with a U was up to 1.5 eV too narrow. We have tested no fluoride, whose gap may be several eV too narrow.", "r²SCAN+U can choose the wrong magnetic order, or give one to a crystal that really has none."], "caution": "The crystal's structure or ground state is in some doubt; see the notes after the results.", "structure": {"cell": {"a": 5.154, "c": 8.751}, "sites": [["Zn", "2c", "1/3", "2/3", 0.25], ["Ni", "2b", 0, 0, 0], ["Co", "2d", "2/3", "1/3", 0.25], ["F", "12i", -0.0026, 0.3284, 0.6273]], "relaxed_in": "r²SCAN+U (U = 2.4 eV on Ni and 2.3 eV on Co)", "starting_structure": "a calculated one from the Alexandria database"}, "values": {"filled_shells": {"Zn 3d": {"electrons_per_atom": 10.0, "centre_eV": -4.05, "lower_mark_eV": -5.8, "upper_mark_eV": -2.0}, "Ni 3d": {"electrons_per_atom": 8.1, "centre_eV": -2.5, "lower_mark_eV": -5.5, "upper_mark_eV": -1.1}, "Co 3d": {"electrons_per_atom": 7.1, "centre_eV": -2.08, "lower_mark_eV": -5.4, "upper_mark_eV": -0.1}, "F 2p": {"electrons_per_atom": 5.7, "centre_eV": -3.94, "lower_mark_eV": -6.0, "upper_mark_eV": -1.7}}, "shares_within_0.3_eV_of_the_valence_band_top_percent": {"Co 3d": 85, "F 2p": 13, "Ni 3d": 1, "the rest": 1}, "shares_within_0.3_eV_of_the_conduction_band_bottom_percent": {"Co 3d": 66, "Ni 3d": 26, "F 2p": 4, "the rest": 4}, "shares_of_the_highest_filled_state_percent": {"Co 3d": 78, "F 2p": 17, "Ni 3d": 4, "Zn 3d": 1}, "shares_of_the_lowest_empty_state_percent": {"F 2p": 2, "the rest": 98}, "other_spins_edge_below_the_valence_band_top_eV": 0.72, "other_spins_edge_above_the_conduction_band_bottom_eV": 0.01, "top_and_bottom_have_opposite_spins": true}, "ground_state": {"method": "r²SCAN+U", "program": "our DFT code", "energy_above_hull_meV_per_atom": 36, "magnetic_order": "ferrimagnetic"}, "notes_on_the_results": {"notes": ["The remaining notes are on the crystal's structure and ground state.", "The electrons with a U may settle in several states, and this is the lowest that a search found in this cell."]}, "run_times": {"this_property": ["Our DFT code, r²SCAN+U single point with density of states (18 atoms, 108 k-points, 1,183-point k-mesh for the density of states, spin-polarised): 33 s on 16 vCPUs (AMD EPYC)."]}}